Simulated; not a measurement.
{"formula": "AgCd2GaS4", "space_group": "I-42m", "property": "point defect", "of": {"defect": "Ag on Cd's site"}, "method": {"name": "HSE06 supercell at one k-point, with the atoms held where r²SCAN left them after a search in PBEsol, and corrected for its size", "program": "VASP 6.6.1, with our DFT code for the band gap and the permittivities, and pydefect 0.10.1 for the correction"}, "notes": ["Charges from +3 to −3 were calculated, in a supercell of 48 atoms whose images lie 10.7 Å apart. There, at one mean-value k-point, away from Γ, VASP relaxed 21 defect structures with PBEsol, and then, with r²SCAN, the best at each charge that the defect held. A relaxation stops, often at its first step in the second functional, once it is predicted to gain under 4 meV more in the first or 8 meV in the second, and that gain is counted. One that runs out of steps may have up to 50 meV left. The size correction (after Kumagai and Oba) uses a static permittivity of 9.0 to 9.2 by axis.", "Where Ag has a partly filled d or f shell, its levels are less sure, since its structures and spins come from semilocal functionals, and a hybrid too can misplace such a shell.", "Each charge's spin was chosen at a k-point that splits degenerate levels, and in PBEsol unless another came close there, so a higher one may be the true one. Only the nearest neighbours are listed, so longer bonds may be left out.", "The remaining notes are on the crystal's structure and ground state.", "r²SCAN puts Cu's and Ag's filled d levels too high, so such a compound's gap is typically 0.6 to 1.1 eV too narrow, and can close."], "caution": "Some of these results are doubtful; see the notes after them.", "values": {"host_band_gap_eV": 2.1, "stable_charges": null, "transition_levels": null}, "structure": {"cell": {"a": 5.829, "c": 11.036}, "sites": [["Ag", "2a", 0, 0, 0], ["Cd", "4d", 0, 0.5, 0.25], ["Ga", "2b", 0, 0, 0.5], ["S", "8i", 0.2292, 0.2292, 0.3834]], "relaxed_in": "r²SCAN", "starting_structure": "a calculated one from the Alexandria database"}, "ground_state": {"method": "r²SCAN", "program": "our DFT code", "energy_above_hull_meV_per_atom": 1, "magnetic_order": "none"}, "notes_on_the_results": {"notes": ["VASP then ran HSE06 on two of the defect's structures and on the perfect cell, with the atoms held. Those are the states that were stable in r²SCAN or might become so, with any other spin that lay lowest in PBEsol but that neither of the two could hold, and the hybrid hasn't tested any other charge. The valence-band top is the perfect cell's highest level, moved by r²SCAN's step from its k-point to the true top, and the gap of 2.1 eV is HSE06's by our DFT code.", "A charge of +1 isn't counted, since its last carriers are probably the band's own, which only so small a cell holds near the defect.", "As the Fermi level rises through the gap, the defect's charge seems to go from +1 to −1. (+1/−1) isn't settled: at a charge of 0, the search for a trapped hole found only one that has at most a quarter of its orbital on any one atom, and whose depth this method can't give. Such a carrier can still be a small polaron that one atom shares with its neighbours. By r²SCAN or r²SCAN+rVV10, with the self-interaction taken out, most that we examined had over two thirds of their orbital on seven atoms. Whatever that state's energy, the charges +1 and −1 cross 0.27 eV above the valence-band top and 1.83 eV below the conduction-band bottom, so the acceptor level is at least that deep. The charge of +1 may not be stable at all, since the state at a charge of 0 may lie lower.", "Counting from the valence-band top, the study from r²SCAN's energies, in the same gap, has (+1/−1) unsettled at 0.30 eV. Not all of that study's levels are settled.", "At a charge of −1, it has 4 S at 2.52 Å, where Cd had 4 S at 2.54 Å. At a charge of +1, with two unpaired electrons and 63% of the atoms' spin on four Ag and four S, it has 4 S at 2.50 Å, where Cd had 4 S at 2.54 Å.", "Another form of this crystal is 2 meV per atom lower, so this one may be unstable to a distortion that this supercell can't hold."], "on_the_method": {"known_error": "This sort of defect wasn't checked systematically, but donors' levels deeper than 0.1 eV were 0.3 eV from measured ones on average, and anion vacancies' 0.5 eV."}}, "run_times": {"this_property": ["Our DFT code, r²SCAN single point (8 atoms, 75 k-points): 6 s on 4 vCPUs (AMD EPYC).", "Our DFT code, HSE06 single point with band energies (8 atoms, 75 k-points, bands at 2 k-points): 48 s on 16 vCPUs (AMD EPYC).", "Our DFT code, r²SCAN single point with band energies (8 atoms, 5×5×5 k-mesh, bands at 4 k-points): 8 s on 4 vCPUs (AMD EPYC).", "Our DFT code, r²SCAN DFPT Γ-point phonons, permittivity and Born charges with their ground state (8 atoms, 147 k-points, further k-points of its own for the field's response): 43 s on 16 vCPUs (AMD EPYC).", "pydefect, finite-size charge corrections, 30 runs: 2 to 3 s each on 4 vCPUs, summing to 62 s.", "Its runs, timed or not, include those on the perfect crystal, and the semilocal search for the defect's structures."]}}